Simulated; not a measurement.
{"formula": "La2Pd4Cu3", "space_group": "Cmce", "property": "electric field gradients and quadrupole couplings", "method": {"name": "r²SCAN", "program": "our DFT code", "known_error": "In our tests on 74 crystals, 83 quadrupole couplings of various elements lay typically 10% from the measured ones, and within 25% four times in five, though small ones can be far off."}, "notes": ["The gradients are for atoms at rest. Vzz is the tensor's principal value of largest size. A coupling is the size of eQVzz/h, for the isotope's tabulated quadrupole moment Q (Stone, IAEA, INDC(NDS)-0833, 2021). A site's number counts its element's sites in the structure's order."], "caution": "Some of these results are doubtful; see the notes after them.", "structure": {"cell": {"a": 5.505, "b": 15.27, "c": 7.69}, "sites": [["La", "8f", 0, 0.1142, 0.4204], ["Pd", "8e", 0.25, 0.4367, 0.25], ["Pd", "8f", 0, 0.1737, 0.0156], ["Cu", "4a", 0, 0, 0], ["Cu", "8e", 0.25, 0.267, 0.25]], "relaxed_in": "r²SCAN", "starting_structure": "a calculated one from the Alexandria database"}, "values": {"sites": {"La": {"Vzz_1e21_V_per_m2": -2.21, "asymmetry": 0.42, "isotope": "139La", "quadrupole_coupling_size_MHz": 11.0, "highest_NQR_line_MHz": 2.32}, "Pd1": {"Vzz_1e21_V_per_m2": -14.0, "asymmetry": 0.82, "isotope": "105Pd", "quadrupole_coupling_size_MHz": 223, "highest_NQR_line_MHz": 60.8}, "Pd2": {"Vzz_1e21_V_per_m2": -11.5, "asymmetry": 0.83, "isotope": "105Pd", "quadrupole_coupling_size_MHz": 183, "highest_NQR_line_MHz": 49.9}, "Cu1": {"Vzz_1e21_V_per_m2": -5.44, "asymmetry": 0.5, "Vzz_axis": "at 34° to its shortest bond (to Pd)", "isotope": "63Cu", "quadrupole_coupling_size_MHz": 28.9, "highest_NQR_line_MHz": 15.1}, "Cu2": {"Vzz_1e21_V_per_m2": -2.66, "asymmetry": 0.02, "Vzz_axis": "at 90° to its shortest bond (to Pd)", "isotope": "63Cu", "quadrupole_coupling_size_MHz": 14.1, "highest_NQR_line_MHz": 7.07}}}, "ground_state": {"method": "r²SCAN", "program": "our DFT code", "energy_above_hull_meV_per_atom": 59, "magnetic_order": "none"}, "notes_on_the_results": {"notes": ["By Löwdin's projections, Cu1's d orbitals hold 9.74 electrons, and dxy + dx²−y² − (dxz + dyz)/2 − dz² is +0.03, with z along the axis of Vzz; Cu2's d orbitals hold 9.75 electrons, and dxy + dx²−y² − (dxz + dyz)/2 − dz² is −0.02, with z along the axis of Vzz. These counts move charge from anions to cations, so they compare only between sites with like neighbours, and to about 0.03 electron. A positive imbalance makes Vzz more positive, but uneven p orbitals, which aren't counted, often outweigh it.", "The gradient at Pd1 and Pd2 is what is left of large parts that cancel. In our repeats of gradients over 0.3 × 10²¹ V/m² that passed our other checks, our DFT code's and VASP's sizes differed by over a quarter at 3 of 36 sites of Pd and 12 of 55 of Pt.", "At La, Pd1 and Pd2, a coarser mesh of k-points may change the gradient by up to a quarter, or by 0.04 × 10²¹ V/m² where it is small.", "Where the asymmetry is near 1, Vzz's sign and axis say little."]}, "run_times": {"this_property": ["Our DFT code, r²SCAN single point with electric field gradients, 2 runs (18 atoms): 24 s (320 k-points) and 91 s (672 k-points) on 16 vCPUs.", "Our DFT code, r²SCAN single point (18 atoms, 320 k-points): 68 s on 16 vCPUs (Intel Xeon).", "Together these used 49 vCPU-minutes."]}}